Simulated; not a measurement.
{"formula": "TlGeIrO6", "space_group": "P-31c", "property": "band gap", "method": {"name": "HSE06, without phonons or spin–orbit coupling", "program": "The DFT code (and the DFT code for the ground state's spin–orbit coupling)", "known_error": "In our one test on a magnet of a 4d or 5d metal HSE06's gap was about 2 eV wider than the measured one, and in 44 magnetic insulators of 3d metals it missed by 0.7 eV on average."}, "notes": ["Spin–orbit coupling, which is left out, may narrow or close this gap.", "In our tests on 202 insulators with thallium, it took 0.15 eV off the gap in the median, and up to 1.0.", "HSE06's band edges were sought on its k-mesh, at points where the ground state's bands lie at or near their edges, and where its own levels pointed to a narrower gap. So a place that symmetry doesn't fix is usually taken from those bands, and is only rough.", "HSE06 with spin–orbit coupling isn't set up here for magnets.", "An atomic sphere holds only a third to three quarters of a 4d or 5d ion's spin.", "Coordinates of k are in the reciprocal axes of the conventional cell.", "The remaining notes are on the crystal's structure and ground state.", "The ground state's two gaps alone don't show whether spin–orbit coupling has inverted the bands.", "The magnetic orders were compared without spin–orbit coupling, which is strong on Ir, and can change which is lowest.", "r²SCAN can choose the wrong magnetic order, or give one to a crystal that really has none."], "caution": "Some of these results are doubtful; see the notes after them.", "structure": {"cell": {"a": 5.101, "c": 9.419}, "sites": [["Tl", "2b", 0, 0, 0], ["Ge", "2c", "1/3", "2/3", 0.25], ["Ir", "2d", "2/3", "1/3", 0.25], ["O", "12i", 0.0079, 0.3716, 0.1399]], "relaxed_in": "r²SCAN", "starting_structure": "a calculated one from the Alexandria database"}, "values": {"band_gap_eV": 0.26, "gap_type": "direct", "valence_top_at": "near k = (0.07, 0.07, 0.02)", "conduction_bottom_at": "near k = (0.07, 0.07, 0.02)", "least_direct_gap_eV": 0.26, "band_gap_with_spin_orbit_eV": null, "sizes_of_the_largest_moments_within_atomic_spheres_μB": {"Ir": 0.83, "O": 0.13}}, "ground_state": {"method": "r²SCAN", "program": "The DFT code, and the DFT code for spin–orbit coupling, in r²SCAN's locally collinear form", "energy_above_hull_meV_per_atom": 60, "band_gap_eV": 0.13, "band_gap_with_spin_orbit_eV": 0.06, "magnetic_order": "antiferromagnetic"}, "notes_on_the_results": {"notes": ["HSE06 can hold up moments and open a false gap in a compound of a 4d or 5d metal that is really a metal, as many ruthenates and molybdates are.", "The remaining notes are on the crystal's structure and ground state.", "The two runs' gaps are 0.06 eV with the coupling and 0.13 eV without it.", "With spin–orbit coupling, Ir's spin density can point many ways within each atom, and r²SCAN has no unique form for that. The run with it takes the locally collinear form, which follows the spin's direction at each point. The gap and Ir's spin can depend strongly on that choice, and on the code. The projected form, which is the DFT code's default and takes only the spin along one axis, tends to give narrower gaps, and the multicollinear form wider ones. None is known to be the most accurate."]}, "run_times": {"this_property": ["HSE06 single point with band energies, 5 runs (18 atoms, 48 k-points, spin-polarised): from 59 s (bands at 12 k-points) to 2.5 min (bands at 11 k-points) on 16 vCPUs, summing to 9.4 min.", "PBEsol+U single point, 6 runs (18 atoms, 18 k-points, spin-polarised): 10 to 22 s each on 4 vCPUs (Intel Xeon), summing to 1.8 min.", "PBEsol+U search for the lowest filling of the orbitals (18 atoms, 18 k-points, spin-polarised, light settings): 59 s on 4 vCPUs (Intel Xeon).", "Together these used 2.7 vCPU-hours."]}}